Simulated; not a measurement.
{"material": "amorphous SiO₂/largely crystalline HfO₂ with an oxide layer of 75% Nb and 25% Ba", "family": "dipole layers between amorphous silica and largely crystalline hafnia", "design": {"dopant": "Nb", "codopant": "Ba", "share": 25}, "added_cations_1e14_per_cm2": {"Ba": 1.81, "Nb": 5.44}, "method": "Learned potentials made this structure. NEP89 quenched the two films, and PET-MAD relaxed them, and then, with every mass set to 25 u, melted the middle of the stack at 5000 K, held it at 3200 K for 4.5 ps, cooled it to 1400 K in 9 ps and then to 100 K, and relaxed it. r²SCAN at 500 eV (PAW, Γ point, dipole correction) then relaxed it for up to 12 steps, towards 0.12 eV/Å. Atoms tagged 0 stayed where the potentials put them, and those tagged 2 moved as one body. The undoped stacks' and crystalline oxides' values were calculated beforehand in the DFT code, with the same PAW files. A threshold shift is the vacuum step of a blank, which is the same stack with a layer of HfO₂, less this stack's.", "check_against_measurements": "This method missed its check: for six elements, differences between mean shifts were 0.32 V off, where 0.25 was allowed and predicting no change gives 0.44. That supports a large change's direction, and not its size. The other quantities are unchecked. No measured shift was compared for Ba. No measured shift was compared for Nb.", "limits": "There is no silicon channel, gate metal or fixed charge, and the layer was put at the interface by hand. The potentials have no explicit long-range electrostatics. PET-MAD's energies favour large dipoles more than r²SCAN's do, so it probably exaggerates differences between layers. The slab's free faces can set its gap. The melt's height is fixed by an assumed volume for each oxide, which the added thickness mostly repeats.", "note": "This is one small glass. Its step scatters from glass to glass by 0.6 to 1.2 V, depending on the layer, so only the mean of many is a prediction. A state's shares are as the DFT code divides it among the atoms, and another division would give other shares.", "zero_of_the_shifts": "The blank only adds HfO₂ to HfO₂, which should shift nothing, yet its vacuum step lies 0.26 ± 0.05 V from that of the stack with no layer, for an unknown cause. So the zero of these shifts is unsure by about that much, and those from the blank were mostly more negative than the measured ones.", "threshold_shift_of_all_cells_V": {"mean": -0.672, "standard_error": 0.066, "cells": 127, "mean_from_the_stack_with_no_layer": -0.406}, "r2SCAN": {"vacuum_step_hafnia_less_silica_eV": -0.502, "slab_gap_eV": 3.417, "highest_filled_state_shares": {"Si": 0.0, "O": 0.95, "Hf": 0.05, "Nb": 0.0, "Ba": 0.0}, "lowest_empty_state_shares": {"Si": 0.01, "O": 0.32, "Hf": 0.02, "Nb": 0.65, "Ba": 0.0}, "threshold_shift_V": -1.581, "largest_force_left_eV_per_angstrom": 0.096, "dopants": {"Ba": {"effective_coordination_number": 6.89, "oxygen_bond_angstrom": 2.833, "share_of_its_oxygens_on_Si": 0.5, "share_of_its_oxygens_on_Hf": 0.21}, "Nb": {"effective_coordination_number": 4.38, "oxygen_bond_angstrom": 1.905, "share_of_its_oxygens_on_Si": 0.22, "share_of_its_oxygens_on_Hf": 0.43}}, "Si_O_Si_bridges": 46, "oxygens_on_one_Si": 5, "O_O_bonds": 0}, "structure_from_the_learned_potentials": {"cell_angstrom": [10.5, 10.5, 30.0], "elements": "Si Si Si O O Si O Si O O O O O Si O Si O Si O O O Si O O Si O O O O O Si Si Si O Si Si O Si O O O O Si O Si O O O O O Si Si O O O Si Si O O O Si O O Si O O O O O O O O Hf O O O Hf O O O O O O O O O O O Hf Hf O O O O Hf O Hf Hf Hf Hf Hf O O O O Hf O Hf O Hf Hf O O O O Hf O O Hf O Hf Hf Hf O O Hf Hf O Hf Hf O O O O Hf O O O O O O O O O Nb Nb O O O O O Nb O O Nb O Ba O O Nb O O O O O O O Ba Nb", "tags": "1000001001111010101000100000111111001100000110100011111111101111011010001222122122122221111112211121212112121222112111222112211122122121112212211111111111111111111111111", "positions_angstrom": [[4.954, 7.875, 11.497], [4.351, 6.326, 8.96], [2.448, 8.462, 8.111], [2.838, 4.144, 6.271], [7.627, 9.33, 5.413], [5.653, 1.527, 7.86], [5.14, 0.81, 9.191], [7.677, 0.293, 6.108], [6.146, 0.677, 6.541], [10.184, 7.694, 11.239], [8.82, 5.637, 12.368], [4.274, 6.617, 10.637], [4.549, 8.299, 13.043], [7.079, 5.138, 6.214], [8.458, 0.392, 12.089], [1.261, 4.443, 6.521], [3.153, 4.219, 11.902], [0.442, 7.311, 6.462], [4.664, 9.209, 10.644], [1.574, 8.473, 6.728], [0.241, 3.421, 5.72], [9.214, 2.897, 6.036], [0.674, 4.584, 12.31], [8.537, 1.519, 5.377], [8.112, 7.9, 6.043], [5.745, 7.101, 8.802], [7.882, 7.853, 7.664], [10.353, 6.924, 7.913], [9.769, 5.36, 9.97], [9.07, 3.009, 11.728], [1.274, 8.119, 11.209], [9.367, 1.47, 11.328], [9.138, 6.466, 10.994], [1.746, 5.682, 10.025], [7.291, 6.694, 8.653], [4.309, 4.074, 6.95], [4.811, 2.496, 13.503], [8.118, 10.388, 13.579], [3.362, 9.729, 8.459], [4.557, 2.524, 7.262], [8.149, 4.062, 5.652], [8.451, 0.153, 7.526], [8.473, 1.536, 8.394], [1.651, 9.481, 12.074], [4.011, 10.364, 9.769], [7.405, 5.312, 7.805], [1.641, 8.344, 9.618], [3.285, 7.091, 8.025], [7.002, 2.208, 8.464], [9.685, 7.836, 5.609], [6.325, 8.595, 13.486], [9.627, 4.208, 12.654], [7.859, 6.868, 10.131], [0.423, 1.184, 11.512], [9.347, 3.824, 14.185], [3.342, 3.044, 13.091], [1.876, 0.614, 11.791], [9.088, 1.203, 9.796], [2.004, 6.911, 12.132], [4.376, 4.826, 8.384], [1.957, 5.31, 11.608], [6.532, 7.825, 12.008], [10.314, 9.799, 18.856], [0.469, 5.691, 8.964], [0.984, 4.418, 8.141], [2.466, 1.676, 12.864], [3.882, 0.119, 14.968], [9.368, 2.627, 7.634], [8.105, 8.765, 13.75], [7.318, 6.586, 5.479], [1.026, 5.926, 5.883], [5.529, 4.662, 6.024], [1.046, 9.728, 20.544], [3.566, 6.37, 22.8], [6.053, 1.124, 24.56], [3.566, 9.87, 22.802], [6.289, 2.891, 20.478], [6.095, 6.37, 22.603], [0.848, 6.366, 22.624], [4.941, 4.592, 20.971], [6.052, 4.621, 24.557], [3.254, 1.116, 24.62], [4.911, 1.21, 20.765], [8.493, 8.118, 24.623], [0.808, 4.617, 24.58], [6.053, 8.126, 24.553], [8.822, 2.863, 22.808], [6.29, 5.042, 16.381], [6.338, 9.918, 20.482], [3.736, 8.059, 19.243], [4.929, 8.188, 20.938], [10.208, 4.671, 20.969], [7.824, 9.926, 19.052], [6.095, 9.877, 22.599], [2.105, 6.367, 24.203], [10.323, 2.864, 19.146], [1.059, 6.41, 20.448], [9.021, 4.555, 19.307], [9.94, 1.115, 23.103], [8.941, 1.12, 19.331], [7.346, 9.868, 24.188], [2.236, 8.126, 20.796], [0.849, 9.868, 22.622], [5.365, 3.536, 18.71], [2.182, 0.937, 20.615], [2.104, 2.866, 24.203], [7.408, 8.057, 20.642], [9.937, 4.615, 23.106], [2.193, 4.71, 20.676], [7.346, 6.368, 24.19], [2.104, 9.867, 24.204], [8.822, 9.866, 22.806], [9.647, 1.128, 17.174], [0.56, 2.942, 15.98], [6.097, 2.866, 22.6], [1.248, 2.872, 20.541], [7.22, 2.349, 15.565], [7.458, 1.186, 20.774], [7.345, 2.864, 24.189], [3.253, 8.117, 24.619], [4.684, 4.62, 23.084], [3.641, 4.771, 19.17], [6.358, 6.25, 20.509], [0.85, 2.861, 22.621], [3.568, 2.868, 22.804], [8.758, 7.982, 19.169], [3.51, 0.934, 19.091], [2.46, 6.502, 18.925], [4.683, 8.121, 23.082], [4.685, 1.12, 23.083], [4.925, 2.336, 16.468], [0.809, 8.119, 24.58], [8.492, 4.614, 24.621], [10.132, 8.117, 20.889], [9.938, 8.118, 23.105], [7.542, 4.489, 20.762], [10.174, 0.994, 20.953], [10.182, 6.329, 18.916], [0.809, 1.119, 24.58], [8.495, 1.114, 24.622], [7.744, 6.163, 18.986], [8.823, 6.367, 22.811], [3.252, 4.619, 24.618], [8.666, 3.92, 16.912], [5.231, 1.226, 14.992], [9.177, 2.454, 15.714], [4.992, 6.39, 19.068], [2.901, 2.846, 19.295], [6.396, 10.357, 13.618], [7.763, 8.048, 17.27], [8.987, 0.833, 14.547], [6.078, 8.702, 16.731], [2.332, 9.672, 18.764], [4.335, 8.15, 17.16], [0.873, 0.076, 17.319], [2.802, 3.893, 14.359], [2.78, 8.044, 14.914], [0.967, 5.914, 15.516], [6.096, 7.902, 14.982], [1.796, 4.342, 15.87], [0.923, 9.465, 15.958], [3.0, 4.58, 17.209], [2.32, 1.191, 17.348], [6.276, 10.43, 16.28], [7.691, 2.768, 18.822], [2.886, 0.709, 10.541], [5.01, 9.898, 18.92], [8.631, 6.3, 15.425], [6.507, 3.461, 17.083]]}, "structure_after_r2SCAN": {"cell_angstrom": [10.5, 10.5, 30.0], "elements": "Si Si Si O O Si O Si O O O O O Si O Si O Si O O O Si O O Si O O O O O Si Si Si O Si Si O Si O O O O Si O Si O O O O O Si Si O O O Si Si O O O Si O O Si O O O O O O O O Hf O O O Hf O O O O O O O O O O O Hf Hf O O O O Hf O Hf Hf Hf Hf Hf O O O O Hf O Hf O Hf Hf O O O O Hf O O Hf O Hf Hf Hf O O Hf Hf O Hf Hf O O O O Hf O O O O O O O O O Nb Nb O O O O O Nb O O Nb O Ba O O Nb O O O O O O O Ba Nb", "tags": "1000001001111010101000100000111111001100000110100011111111101111011010001222122122122221111112211121212112121222112111222112211122122121112212211111111111111111111111111", "positions_angstrom": [[4.91, 7.848, 11.49], [4.351, 6.326, 8.96], [2.448, 8.462, 8.111], [2.838, 4.144, 6.271], [7.627, 9.33, 5.413], [5.653, 1.527, 7.86], [5.128, 0.828, 9.188], [7.677, 0.293, 6.108], [6.146, 0.677, 6.541], [10.14, 7.586, 11.225], [8.648, 5.539, 12.294], [4.224, 6.599, 10.624], [4.37, 8.428, 12.934], [7.079, 5.138, 6.214], [8.56, 0.214, 12.177], [1.261, 4.443, 6.521], [2.966, 4.173, 11.911], [0.442, 7.311, 6.462], [4.852, 9.126, 10.509], [1.574, 8.473, 6.728], [0.241, 3.421, 5.72], [9.214, 2.897, 6.036], [0.502, 4.602, 12.376], [8.537, 1.519, 5.377], [8.112, 7.9, 6.043], [5.745, 7.101, 8.802], [7.882, 7.853, 7.664], [10.353, 6.924, 7.913], [9.642, 5.302, 9.889], [9.083, 2.855, 11.85], [1.216, 8.055, 11.199], [9.351, 1.344, 11.347], [9.06, 6.388, 10.971], [1.602, 5.678, 10.077], [7.291, 6.694, 8.653], [4.309, 4.074, 6.95], [4.573, 2.477, 13.426], [7.942, 10.386, 13.637], [3.362, 9.729, 8.459], [4.557, 2.524, 7.262], [8.149, 4.062, 5.652], [8.451, 0.153, 7.526], [8.473, 1.536, 8.394], [1.532, 9.411, 12.095], [4.079, 10.3, 9.773], [7.405, 5.312, 7.805], [1.638, 8.331, 9.628], [3.285, 7.091, 8.025], [7.002, 2.208, 8.464], [9.685, 7.836, 5.609], [6.092, 8.641, 13.536], [9.463, 4.16, 12.719], [7.808, 6.911, 10.142], [0.417, 1.047, 11.209], [9.066, 3.87, 14.246], [3.086, 2.999, 13.094], [1.813, 0.522, 11.757], [8.887, 1.163, 9.848], [1.938, 6.872, 12.163], [4.376, 4.826, 8.384], [1.797, 5.282, 11.657], [6.409, 7.697, 12.172], [9.624, 9.755, 18.862], [0.394, 5.665, 8.958], [0.984, 4.418, 8.141], [2.193, 1.643, 12.855], [3.623, 0.093, 14.817], [9.368, 2.627, 7.634], [7.862, 8.78, 13.927], [7.318, 6.586, 5.479], [1.026, 5.926, 5.883], [5.529, 4.662, 6.024], [0.344, 9.687, 20.57], [2.826, 6.331, 22.813], [5.313, 1.084, 24.572], [2.826, 9.83, 22.815], [5.594, 2.846, 20.481], [5.356, 6.331, 22.615], [0.108, 6.327, 22.636], [4.245, 4.538, 20.97], [5.312, 4.582, 24.57], [2.514, 1.077, 24.633], [4.186, 1.205, 20.812], [7.753, 8.078, 24.636], [0.068, 4.577, 24.592], [5.313, 8.087, 24.565], [8.083, 2.824, 22.821], [5.745, 5.063, 16.45], [5.628, 9.886, 20.499], [3.078, 8.017, 19.235], [4.214, 8.164, 20.937], [9.518, 4.641, 20.974], [7.077, 9.867, 18.998], [5.355, 9.838, 22.611], [1.365, 6.328, 24.216], [9.607, 2.808, 19.202], [0.386, 6.37, 20.467], [8.341, 4.53, 19.306], [9.2, 1.075, 23.116], [8.261, 1.06, 19.321], [6.606, 9.829, 24.2], [1.543, 8.088, 20.8], [0.11, 9.829, 22.635], [4.671, 3.425, 18.697], [1.457, 0.918, 20.623], [1.365, 2.826, 24.216], [6.702, 8.047, 20.668], [9.198, 4.575, 23.118], [1.512, 4.674, 20.711], [6.606, 6.328, 24.203], [1.365, 9.828, 24.216], [8.082, 9.826, 22.819], [9.141, 1.131, 17.181], [0.095, 3.108, 16.196], [5.358, 2.827, 22.613], [0.539, 2.86, 20.567], [6.801, 2.414, 15.586], [6.759, 1.138, 20.745], [6.606, 2.825, 24.202], [2.513, 8.078, 24.632], [3.944, 4.58, 23.096], [2.979, 4.718, 19.206], [5.677, 6.219, 20.54], [0.11, 2.822, 22.634], [2.828, 2.829, 22.817], [8.096, 7.95, 19.221], [2.812, 0.931, 19.134], [1.798, 6.454, 18.941], [3.943, 8.082, 23.094], [3.945, 1.08, 23.096], [4.433, 2.356, 16.331], [0.069, 8.079, 24.593], [7.752, 4.575, 24.634], [9.434, 8.074, 20.909], [9.199, 8.078, 23.118], [6.843, 4.436, 20.757], [9.436, 0.912, 20.961], [9.523, 6.294, 18.915], [0.069, 1.08, 24.593], [7.755, 1.074, 24.634], [7.072, 6.157, 19.044], [8.083, 6.327, 22.824], [2.512, 4.579, 24.631], [8.135, 3.974, 17.009], [4.946, 1.235, 14.935], [8.759, 2.532, 15.823], [4.324, 6.35, 19.098], [2.133, 2.83, 19.238], [6.226, 10.399, 13.55], [7.327, 7.987, 17.245], [8.663, 0.946, 14.599], [5.661, 8.757, 16.793], [1.644, 9.63, 18.79], [3.914, 8.173, 17.176], [0.304, -0.052, 17.327], [2.472, 3.768, 14.373], [2.485, 8.122, 14.841], [0.689, 5.957, 15.382], [5.694, 8.013, 15.019], [1.429, 4.366, 15.823], [0.398, 9.315, 15.98], [2.587, 4.647, 17.174], [1.756, 1.059, 17.284], [5.906, 10.475, 16.296], [7.023, 2.725, 18.802], [2.997, 0.56, 10.674], [4.3, 9.925, 18.964], [8.312, 6.332, 15.475], [5.928, 3.464, 17.094]]}, "run_times": ["melt and quench of 2 cells with the learned potential PET-MAD, 64 runs (169 atoms): 2,236 to 5,344 s each on 4 vCPUs (AMD EPYC, Intel Xeon).", "r²SCAN relaxation, 127 runs (169 atoms): 127 to 1,087 s each on 16 vCPUs (AMD EPYC, Intel Xeon).", "HSE06 single point, 4 runs (169 atoms): 777 to 958 s each on 16 vCPUs (Intel Xeon)."]}